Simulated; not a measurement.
{"formula": "HfMoC2", "space_group": "R3m", "property": "relaxed structure and formation energy", "method": {"name": "r²SCAN", "program": "dft", "known_error": "On alloys and other crystals with few anions or none in our tests, it missed measured formation enthalpies by 0.05 eV per atom and volumes by 1.5% on average. Its competing phases and elements may have used any of our builds. Put on one zero, their energies agreed within 0.13 meV per atom in nine of ten, but about one magnetic run in fifty ended in another state."}, "notes": ["A learned potential took the relaxation's first steps, and DFT finished it. No distortion of lower symmetry was looked for, except any that an order of spins or orbitals brings, so the crystal may be unstable against one.", "The values with spin–orbit coupling rest on a further run, with no atom moved. All the others leave it out.", "The hull is built from a list of measured and predicted phases of these elements, in the same method. Most of those were relaxed by a learned potential and then loosely by DFT, which in a few left the potential's cell as it was.", "In our tests the cohesive energies of 22 transition metals missed by 0.4 eV per atom on average, and a compound carries its elements' errors in proportion.", "The states at the Fermi level are averaged over about 0.1 eV.", "A label such as C1 counts that element's sites, in the structure's order.", "The formation energy is relative to hcp Hf, bcc Mo and graphite."], "structure": {"cell": {"a": 3.115, "c": 16.293}, "sites": [["Hf", "3a", 0, 0, 0], ["Mo", "3a", 0, 0, 0.1762], ["C", "3a", 0, 0, 0.427], ["C", "3a", 0, 0, 0.5855]], "relaxed_in": "r²SCAN", "before_relaxation": {"source": "a calculated one from the Alexandria database", "space_group": "R3m", "cell": {"a": 3.127, "c": 16.349}, "sites": [["Hf", "3a", 0, 0, 0], ["Mo", "3a", 0, 0, 0.1765], ["C", "3a", 0, 0, 0.4271], ["C", "3a", 0, 0, 0.5852]]}}, "values": {"formation_energy_eV_per_atom": -0.528, "energy_above_hull_meV_per_atom": 103, "cohesive_energy_eV_per_atom": 7.33, "band_gap_eV": 0.0, "states_at_fermi_level_per_eV_per_atom": 0.02, "unenhanced_sommerfeld_coefficient_mJ_per_K2_per_mol_of_atoms": 0.06, "density_g_per_cm3": 10.86, "volume_Å3_per_atom": 11.41, "magnetic_order": "none", "formation_energy_with_spin_orbit_eV_per_atom": -0.528, "band_gap_with_spin_orbit_eV": 0.0, "states_at_fermi_level_with_spin_orbit_per_eV_per_atom": 0.04, "dimensions_of_bonding": 3, "is_polar": true, "nearest_neighbours_Å": {"Mo–C": 2.18, "Hf–C": 2.23}, "neighbours": {"Hf": "6 C (3 at 2.23 and 3 at 2.36 Å), 4 Mo (1 at 2.87 and 3 at 3.13 Å) and 6 Hf at 3.12 Å [HfC₆ octahedron, angles 83 to 94°]", "Mo": "6 C (3 at 2.18 and 3 at 2.25 Å), 4 Hf (1 at 2.87 and 3 at 3.13 Å) and 6 Mo at 3.12 Å [MoC₆ trigonal prism]", "C1": "3 Mo at 2.25 Å and 3 Hf at 2.36 Å", "C2": "3 Mo at 2.18 Å and 3 Hf at 2.23 Å"}, "lowest_mixture_of_other_formulas": [{"formula": "Hf2MoC3", "space_group": "P6_3/mmc", "share_of_atoms": 0.75, "formation_energy_eV_per_atom": -0.788, "structure_is_from": "our own calculations"}, {"formula": "MoC", "space_group": "P-6m2", "share_of_atoms": 0.25, "formation_energy_eV_per_atom": -0.159, "structure_is_from": "the Materials Project"}], "energy_above_that_mixture_meV_per_atom": 103}, "notes_on_the_results": {"notes": ["Through its 6 C, Hf shares a face with 1 Mo, edges with 6 Hf and 3 Mo, and corners with 9 Mo. Through its 6 C, Mo shares a face with 1 Hf, edges with 3 Hf and 6 Mo, and corners with 9 Hf.", "Another structure of this formula, one from the Materials Project in space group P4/mmm, lies 90 meV per atom above the crystal.", "No lower state came from starting with parallel spins.", "It has no gap, as the valence and conduction bands overlap, by at least 0.38 eV.", "With spin–orbit coupling it has no gap, as the valence and conduction bands overlap by at least 0.30 eV. Without it there is none, as they overlap by at least 0.38 eV. The two overlaps come from different k-points, so a change in them needn't all be the coupling's."]}, "run_times": {"relaxation_and_ground_state": ["The learned potential PET-MAD, first guess at the structure, which DFT may not use (4 atoms): 9 s on 4 vCPUs (AMD EPYC).", "r²SCAN single point, 4 runs (4 atoms): from 6 s (864 k-points, light settings) to 22 s (864 k-points, spin-polarised, light settings) on 4 vCPUs, summing to 59 s.", "r²SCAN relaxation, 2 runs (4 atoms): 15 s (864 k-points, 6 steps) and 21 s (4,624 k-points, 4 steps) on 4 vCPUs (Intel Xeon).", "r²SCAN single point with band energies, 4 runs (4 atoms, 1,323 k-points): from 6 s (bands at 7 k-points) to 30 s (bands at 438 k-points) on 4 vCPUs, summing to 73 s.", "r²SCAN single point with density of states (4 atoms, 2,916 k-points): 43 s on 4 vCPUs (AMD EPYC 7R43).", "r²SCAN+SOC single point with density of states (4 atoms, 2,916 k-points): 36 s on 4 vCPUs (Intel Xeon 6975P-C).", "r²SCAN+SOC single point with band energies (4 atoms, 2,916 k-points, bands at 10 k-points): 42 s on 4 vCPUs (Intel Xeon 6975P-C).", "Together these used 20 vCPU-minutes."]}}